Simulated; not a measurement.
{"formula": "Mg3ZnO4", "space_group": "P4/mmm", "property": "point defect", "of": {"defect": "interstitial Mg"}, "method": {"name": "r²SCAN supercell at one k-point, searched from several starting structures in PBEsol, corrected for its size, and set against HSE06's band edges", "program": "VASP 6.6.1, with our DFT code for the band edges and the permittivity, and pydefect 0.10.1 for the correction", "known_error": "This sort of defect wasn't checked systematically, but donors' levels deeper than 0.1 eV were 0.4 eV from measured ones on average, and anion vacancies' 0.6 eV; formation energies were 0.5 eV off for Schottky and Frenkel pairs, nearly all in halides, and a like calculation of neutral oxygen vacancies was 0.8 eV off."}, "notes": ["Charges from +2 to 0 were calculated, in a supercell of 96 atoms whose images lie 10.3 Å apart. There, at one mean-value k-point, away from Γ, VASP relaxed six defect structures with PBEsol, and then, with r²SCAN, the best at each charge that the defect held. A relaxation stops, often at its first step in the second functional, once it is predicted to gain under 4 meV more in the first or 8 meV in the second, and that gain is counted. One that runs out of steps may have up to 50 meV left. The size correction (after Kumagai and Oba) uses a static permittivity of 11.9 to 12.4 by axis.", "O₂ is taken as no richer than at 1000 K and 1 bar, and all else is at 0 K.", "Only its likeliest places were calculated, so a lower one may have been missed. Only the nearest neighbours are listed, so longer bonds may be left out. HSE06 often makes so wide a gap too narrow, by a few tenths of an eV or, in the widest, by over 2 eV, so levels may lie further from one edge or both than is given, and one just inside the true gap may be missed. The edges' error also passes into the formation energies of charged states, and of those with a shallow or localised carrier.", "The remaining notes are on the crystal's structure and ground state.", "The gap in r²SCAN is typically 20 to 30% too narrow, by our tests."], "caution": "Some of these results are doubtful; see the notes after them.", "values": {"host_band_gap_eV": 4.52, "stable_charges": [2, 1], "further_charges_may_be_stable": true, "transition_levels": [{"charges": "+2/+1", "above_valence_band_eV": null, "below_conduction_band_eV": null}], "formation_energy_with_fermi_level_at_valence_band_top_eV": {"+2": 2.01, "+1": null}, "formation_energy_with_fermi_level_in_mid_gap_eV": 6.54, "growth_for_these_energies": {"favours_the_defect": "most", "chemical_potentials_from_elements_at_0_K_eV": {"Mg": -2.67}, "in_equilibrium_with": ["the phases into which the crystal would decompose, in its place", "elemental Zn", "solid MgO from the Materials Project", "solid ZnO from the Materials Project"]}, "opposite_growth": {"chemical_potentials_from_elements_at_0_K_eV": {"Mg": -4.85}, "in_equilibrium_with": ["the phases into which the crystal would decompose, in its place", "O₂ gas at 1000 K and 1 bar", "solid MgO from the Materials Project"], "adds_to_formation_energy_eV": 2.17}, "unpaired_electrons": {"+2": 0, "+1": 1}}, "structure": {"cell": {"a": 2.987, "c": 8.439}, "sites": [["Mg", "1a", 0, 0, 0], ["Mg", "2h", 0.5, 0.5, 0.2505], ["Zn", "1b", 0, 0, 0.5], ["O", "1c", 0.5, 0.5, 0], ["O", "1d", 0.5, 0.5, 0.5], ["O", "2g", 0, 0, 0.2476]], "relaxed_in": "r²SCAN", "starting_structure": "a calculated one from the Alexandria database"}, "ground_state": {"method": "r²SCAN", "program": "our DFT code", "energy_above_hull_meV_per_atom": 24, "magnetic_order": "none"}, "notes_on_the_results": {"notes": ["Aligned by the mean electrostatic potential, HSE06's valence-band top lies 1.00 eV below r²SCAN's, and its conduction-band bottom 0.18 eV above r²SCAN's, whose gap is 3.35 eV with the supercell's settings. Unless it is said below, a deep level stays put while those edges move, so its depth changes by that edge's shift.", "It isn't known whether the defect can turn negative.", "At a charge of +2, it has 4 O at 1.83 to 1.92 Å. At a charge of +1 the defect has the localised electron. 36% of its orbital is on one Zn, with 22% in all on three O and 8% on one Mg nearby. The Zn's 3 bonds to O, of 1.88 to 1.92 Å, lengthen by between 0.01 and 0.04 Å. Farther out, one Mg at 2.33 Å moves most, by 0.33 Å.", "These energies put the crystal 24 meV per atom above its competing phases of other formulas, which is within the functional's error, so it is taken as level with them, which narrows the chemical potentials' range or fixes them. From its element at 0 K, whatever else that would form, it costs 2.67 eV less.", "The following capture's numbers are only for information, and aren't settled, since the energy of one of its two charges isn't. At a charge of +1 the defect can capture a hole from the valence-band top, which frees 3.19 eV. The atoms then move, by 3.6 amu^½ Å in mass-weighted distance, and give 1.22 eV to phonons, so the emission peaks at 1.98 eV. Of that relaxation, 0.43 eV is the correction for the cell's size, mostly for the ions' polarisation beyond it. The motion and its forces are only those within the cell. By the forces that set off that motion, the phonons' mean energy is 68 meV, and so the Huang–Rhys factor is 18. That makes the band 0.68 eV wide at half its height in the cold, and 0.73 eV at 300 K. The two states' parabolas cross 0.80 eV up, which is the classical barrier to capture without light. Any error in HSE06's gap passes into these energies.", "These further numbers aren't settled. By r²SCAN's own states, at +2, +1 and 0, without the trapped one, (+1/0) lies 0.31 eV below the conduction-band bottom.", "At a charge of +1 the electron is loosely trapped. In our tests such ones came out up to 1.1 eV deeper than in HSE06, so that charge's energy and levels aren't settled. Whether a charge more negative than +1 is stable isn't known, since that turns on an energy that this method can't give.", "These numbers aren't settled, and are only for information. With the Fermi level at the valence-band top, the formation energy came out at 5.20 eV at a charge of +1 and 9.70 eV or less at 0. A bound isn't a run's energy, but that of the next charge with a weakly bound carrier added. A localised carrier's energy is from an orbital of the distorted cell without it, and moves with its band edge from r²SCAN to HSE06. Counted from the valence-band top, the runs put the level (+2/+1) at 3.19 eV.", "Another form of this crystal is 2 meV per atom lower, so this one may be unstable to a distortion that this supercell can't hold."]}, "run_times": {"this_property": ["Our DFT code, r²SCAN single point (8 atoms, 128 k-points): 5 s on 4 vCPUs (AMD EPYC).", "Our DFT code, HSE06 single point with band energies (8 atoms, 147 k-points, bands at 3 k-points): 23 s on 16 vCPUs (AMD EPYC).", "Our DFT code, r²SCAN single point with band energies (8 atoms, 288 k-points, bands at 4 k-points): 7 s on 4 vCPUs (AMD EPYC).", "Our DFT code, r²SCAN DFPT Γ-point phonons, permittivity and Born charges with their ground state (8 atoms, 128 k-points, further k-points of its own for the field's response): 21 s on 4 vCPUs (AMD EPYC).", "pydefect, finite-size charge corrections, 10 runs: 2 to 3 s each on 4 vCPUs, summing to 24 s.", "Its runs, timed or not, include those on the perfect crystal, and any on an element, but not those behind its hull of competing phases."]}}